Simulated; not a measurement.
{"formula": "NaBeN", "space_group": "Cmce", "property": "spin–orbit splittings at the band edges", "method": {"name": "r²SCAN with spin–orbit coupling", "program": "dft", "known_error": "In our tests on 11 semiconductors with no atom heavier than tellurium, r²SCAN's split-off energies were typically 5% under the measured ones (in Carrier and Wei, arXiv:cond-mat/0403409), while its gaps are usually too narrow, and its spin splittings have had only one test against measurement (Sakano et al., arXiv:1205.3005)."}, "notes": ["The bands, and so the gap, were made self-consistent with spin–orbit coupling, with no atom moved.", "The crystal has an inversion, which with time reversal keeps every level twofold, so no band's spins are split.", "Coordinates of k are in the reciprocal axes of the conventional cell.", "The remaining notes are on the crystal's structure and ground state.", "The gap in r²SCAN is typically 20 to 30% too narrow, by our tests."], "structure": {"cell": {"a": 8.116, "b": 5.638, "c": 5.657}, "sites": [["Na", "8d", 0.1756, 0, 0], ["Be", "8f", 0, 0.1299, 0.3695], ["N", "8f", 0, 0.1656, 0.6636]], "relaxed_in": "r²SCAN", "starting_structure": "a calculated one, made by putting other elements into a structure from the Materials Project or the Crystallography Open Database and relaxing it with the learned potential PET-OMat"}, "values": {"r²SCAN_gap_without_the_coupling_eV": 1.71, "r²SCAN_gap_with_the_coupling_eV": 1.71, "valence_top_at": "near k = (1, 0.08, 0.06)", "conduction_bottom_at": "Γ", "valence_spin_splitting_meV": 0, "valence_spin_splitting_coefficient_α_eV_Å": 0, "conduction_spin_splitting_meV": 0, "conduction_spin_splitting_coefficient_α_eV_Å": 0}, "ground_state": {"method": "r²SCAN", "program": "dft", "energy_above_hull_meV_per_atom": 0, "magnetic_order": "none"}, "notes_on_the_results": {"notes": ["Without the coupling, neither edge is a threefold level that lies clear of the other bands, so no split-off energy is given.", "The remaining notes are on the crystal's structure and ground state.", "The crystal's relaxation began in space group P2_1/c with 12 atoms in the primitive cell, and ended within 0.03 Å of the higher symmetry of space group Cmce."]}, "run_times": {"this_property": ["r²SCAN+SOC single point with band energies (12 atoms, 72 k-points, with a search for the band edges over many further k-points): 8 s on 16 vCPUs (AMD EPYC)."]}}